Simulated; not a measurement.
{"formula": "Mg2Zn3Al2", "space_group": "C2/m", "property": "electric field gradients and quadrupole couplings", "method": {"name": "r²SCAN", "program": "dft", "known_error": "In our tests on 74 crystals, 83 quadrupole couplings of various elements lay typically 10% from the measured ones, and within 25% four times in five, though small ones can be far off."}, "notes": ["The gradients are for atoms at rest. Vzz is the tensor's principal value of largest size. A coupling is the size of eQVzz/h, for the isotope's tabulated quadrupole moment Q (Stone, IAEA, INDC(NDS)-0833, 2021). A site's number counts its element's sites in the structure's order."], "caution": "Some of these results are doubtful; see the notes after them.", "values": {"sites": {"Mg": {"Vzz_1e21_V_per_m2": -0.1, "asymmetry": 0.88, "isotope": "25Mg", "quadrupole_coupling_size_MHz": 0.479, "highest_NQR_line_MHz": 0.129}, "Zn1": {"Vzz_1e21_V_per_m2": -1.14, "asymmetry": 0.93, "isotope": "67Zn", "quadrupole_coupling_size_MHz": 3.36, "highest_NQR_line_MHz": 0.9}, "Zn2": {"Vzz_1e21_V_per_m2": null}, "Al": {"Vzz_1e21_V_per_m2": -0.44, "asymmetry": 0.66, "Vzz_axis": "along b", "isotope": "27Al", "quadrupole_coupling_size_MHz": 1.57, "highest_NQR_line_MHz": 0.44}}}, "structure": {"cell": {"a": 9.116, "b": 4.076, "c": 6.373, "beta": 98.25}, "sites": [["Mg", "4i", 0.4309, 0, 0.2658], ["Zn", "2a", 0, 0, 0], ["Zn", "4i", 0.2809, 0, 0.8497], ["Al", "4i", 0.1478, 0, 0.4288]], "relaxed_in": "r²SCAN", "starting_structure": "a calculated one from the Alexandria database"}, "ground_state": {"method": "r²SCAN", "program": "dft", "energy_above_hull_meV_per_atom": 117, "magnetic_order": "none"}, "notes_on_the_results": {"notes": ["In 10²¹ V/m², Vzz comes out as −0.26 (asymmetry 0.78) at Zn2. That isn't given as a value, since it changes much with the k-points.", "By Löwdin's projections, Al's p orbital along the axis of Vzz holds 0.99 electrons, and the two across it 1.00 each on average. These counts move charge from anions to cations, so they compare only between sites with like neighbours, and to about 0.03 electron. In our tests an imbalance of under 0.2 electron followed the gradient poorly.", "At Mg and Zn1, a coarser mesh of k-points may change the gradient by up to a quarter, or by 0.04 × 10²¹ V/m² where it is small.", "Where the asymmetry is near 1, Vzz's sign and axis say little."]}, "run_times": {"this_property": ["r²SCAN single point with electric field gradients, 2 runs (7 atoms): 9 s (1,600 k-points) and 14 s (3,520 k-points) on 16 vCPUs (AMD EPYC).", "r²SCAN single point (7 atoms, 768 k-points): 7 s on 16 vCPUs (AMD EPYC).", "Together these used 8.0 vCPU-minutes."]}}